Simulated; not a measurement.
{"formula": "Ca5(BO3)3F", "space_group": "Cm", "property": "relaxed structure and ground state", "method": {"name": "r²SCAN+D3", "program": "dft", "in_general": "The crystal is relaxed with density functional theory in a plane-wave PAW code, using r²SCAN+D3, with spin. That is r²SCAN, a meta-GGA functional, with the D3(BJ) correction for dispersion forces. DFT starts from a learned potential's guess (PET-MAD or PET-OMat) where that lies near the starting structure, and from the starting structure too where the guess goes far. A few collinear magnetic orders are tried wherever a moment survives, and the relaxation keeps the starting symmetry unless such an order lowers it. All this is at 0 K, for perfectly ordered crystals, without zero-point energy, spin–orbit coupling or a Hubbard U. D3 adds an attraction between pairs of atoms, whose strength goes by their elements and their numbers of neighbours. It is used with Becke–Johnson damping and without its three-body term. D4 has one, but its pair terms differ too, since they depend on charges and have other fitted numbers. In the binding between layers, chains or molecules, that difference outweighed the triples in about half of 38 crystals that we compared. For some elements the pairs' strength can change abruptly with the number of neighbours, which put steps of up to 75 meV per atom in the energies of their measured crystals as we scaled the cells. Such steps turned up with Cr, Mn, Fe, Co, Ni, Ge, Mo, Tc, Ru, Pd, In, Sn, W, Re, Tl and Pb, though seldom with some of them."}, "values": {"volume_Å3_per_atom": 12.42, "density_g_per_cm3": 2.94, "formation_energy_eV_per_atom": -3.272, "band_gap_eV": 4.97, "least_direct_gap_eV": 4.97, "magnetic_order": "none"}, "structure": {"cell": {"a": 8.097, "b": 15.979, "c": 3.518, "beta": 100.76}, "sites": [["Ca", "2a", 0, 0, 0], ["Ca", "4b", 0.1129, 0.3826, 0.2952], ["Ca", "4b", 0.236, 0.1785, 0.6373], ["B", "2a", 0.3546, 0, 0.6772], ["B", "4b", 0.4208, 0.3043, 0.0521], ["O", "2a", 0.1825, 0, 0.587], ["O", "4b", 0.0585, 0.1449, 0.0612], ["O", "4b", 0.265, 0.3274, 0.8497], ["O", "4b", 0.4338, 0.2284, 0.2416], ["O", "4b", 0.4421, 0.0744, 0.7234], ["F", "2a", 0.7957, 0, 0.3948]], "relaxed_in": "r²SCAN+D3", "starting_structure": "a measured one from the Crystallography Open Database", "before_relaxation": {"space_group": "Cm", "cell": {"a": 8.129, "b": 16.051, "c": 3.539, "beta": 100.94}, "sites": [["Ca", "2a", 0, 0, 0], ["Ca", "4b", 0.1125, 0.3825, 0.2958], ["Ca", "4b", 0.2343, 0.1782, 0.6337], ["B", "2a", 0.3556, 0, 0.674], ["B", "4b", 0.42, 0.3043, 0.047], ["O", "2a", 0.1826, 0, 0.581], ["O", "4b", 0.0566, 0.1439, 0.055], ["O", "4b", 0.263, 0.3278, 0.843], ["O", "4b", 0.4359, 0.2293, 0.235], ["O", "4b", 0.444, 0.0737, 0.722], ["F", "2a", 0.7952, 0, 0.388]]}}, "measured": ["Measured at an unlisted temperature: a = 8.129 Å, b = 16.051 Å, c = 3.539 Å and β = 100.94° (Acta Crystallographica C 45, 1861, 1989; COD 2018872). The relaxed volume is 1.4% smaller. In the measured cell, the relaxed fractional coordinates put every atom within 0.03 Å of its measured place."], "notes_on_the_results": {"notes": ["Relaxed Ca₅(BO₃)₃F: space group Cm, 18 atoms in the primitive cell, 12.42 Å³ per atom, 2.94 g/cm³", "Neighbours: Ca1 has 4 O (1 at 2.26, 1 at 2.30 and 2 at 2.37 Å) and 2 F at 2.35 and 2.44 Å [CaO₄F₂ octahedron, angles 80 to 101°]. Ca2 has 5 O at 2.28 to 2.34 Å and 1 F at 2.38 Å [CaO₅F octahedron, angles 80 to 99°]. Ca3 has 8 O (6 at 2.32 to 2.54 and 2 at 2.89 to 2.98 Å). B1 and B2 have 3 O at 1.37 to 1.38 Å. O1 has 1 B at 1.37 Å and 4 Ca (1 at 2.26, 1 at 2.30 and 2 at 2.89 Å). O2, O3 and O5 have 1 B at 1.38 Å and 3 Ca at 2.28 to 2.49 Å. O4 has 1 B at 1.38 Å and 4 Ca (3 at 2.28 to 2.54 and 1 at 2.98 Å). F has 4 Ca (1 at 2.35, 2 at 2.38 and 1 at 2.44 Å). The shortest Ca–B distance is 2.75 Å and Ca–Ca 3.52 Å.", "Formation energy: −3.272 eV per atom, from fcc Ca (space group Fm-3m), α-rhombohedral B (space group R-3m), O₂ molecules and F₂ molecules.", "Magnetism: no moments survive from a start with parallel spins.", "Band gap (r²SCAN+D3): 4.97 eV, direct, at Γ."]}, "run_times": {"this_calculation": ["r²SCAN+D3 single point (18 atoms, 48 k-points, spin-polarised): 19 s on 4 vCPUs (AMD EPYC).", "r²SCAN+D3 single point (18 atoms, 192 k-points): 7 s on 16 vCPUs (AMD EPYC).", "r²SCAN+D3 relaxation (18 atoms, 48 k-points, 5 steps): 12 s on 16 vCPUs (AMD EPYC).", "r²SCAN+D3 single point with band energies (18 atoms, 48 k-points, bands at 94 k-points): 18 s on 16 vCPUs (Intel Xeon).", "r²SCAN+D3 single point with band energies (18 atoms, 48 k-points, bands at 15 k-points): 11 s on 4 vCPUs (AMD EPYC).", "s-dftd3, D3 dispersion energies at several volumes (18 atoms): 1 s on 4 vCPUs (AMD EPYC).", "Together these used 12 vCPU-minutes."]}}